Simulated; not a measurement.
{"formula": "Fe2NiAl4", "space_group": "I4/mmm", "property": "relaxed structure and formation energy", "method": {"name": "r²SCAN", "program": "dft", "known_error": "On magnetic metals in our tests, it missed measured formation enthalpies by 0.08 eV per atom and volumes by 2% on average. Its competing phases and elements may have used any of our builds. Put on one zero, their energies agreed within 0.13 meV per atom in nine of ten, but about one magnetic run in fifty ended in another state."}, "notes": ["A learned potential took the relaxation's first steps, and DFT finished it. No distortion of lower symmetry was looked for, except any that an order of spins or orbitals brings, so the crystal may be unstable against one.", "The hull is built from a list of measured and predicted phases of these elements, in the same method. Most of those were relaxed by a learned potential and then loosely by DFT, which in a few left the potential's cell as it was.", "In our tests the cohesive energies of 22 transition metals missed by 0.4 eV per atom on average, and a compound carries its elements' errors in proportion.", "The states at the Fermi level are averaged over about 0.1 eV.", "The formation energy is relative to ferromagnetic bcc Fe, ferromagnetic fcc Ni and fcc Al.", "Our list of phases has no other structure of this formula, so none was compared.", "r²SCAN puts the magnetic metals Cr, Fe and Co too low in energy beside many of their compounds, so one that has been made can seem unstable, most of all where that element is among its competing phases. In our tests, the formation energies of CoSb, Co₂P, Zr₂Co, HfCo₂, FeGe, FeSi and Cr₃Si lay about 0.1 to 0.2 eV per atom above measured ones, but those of Pt's alloys with Cr or Fe (CrPt₃, FePt, FePt₃ and Fe₃Pt) lay about as far below.", "r²SCAN can give a metal moments that are too large, or that the real one lacks, and can choose the wrong order."], "values": {"formation_energy_eV_per_atom": -0.312, "energy_above_hull_meV_per_atom": 77, "cohesive_energy_eV_per_atom": 4.36, "band_gap_eV": 0.0, "states_at_fermi_level_per_eV_per_atom": 0.26, "unenhanced_sommerfeld_coefficient_mJ_per_K2_per_mol_of_atoms": 0.6, "density_g_per_cm3": 4.88, "volume_Å3_per_atom": 13.52, "magnetic_order": "antiferromagnetic", "kind_of_order_is_decided_in_this_method": true, "net_moment_μB_per_formula_unit": 0.0, "dimensions_of_bonding": 3, "is_polar": false, "nearest_neighbours_Å": {"Fe–Al": 2.49, "Ni–Al": 2.49}, "neighbours": {"Fe": "8 Al at 2.49 Å, 2 Fe at 2.85 Å and 2 Ni at 2.88 Å [distorted cuboctahedron]", "Ni": "8 Al at 2.49 Å and 4 Fe at 2.88 Å [distorted cuboctahedron]", "Al": "2 Ni at 2.49 Å, 4 Fe at 2.49 Å and 6 Al (2 at 2.85 and 4 at 2.88 Å)"}, "lowest_mixture_of_other_formulas": [{"formula": "Fe3Al4", "space_group": "C2/m", "share_of_atoms": 0.6, "formation_energy_eV_per_atom": -0.251, "structure_is_by_analogy": true}, {"formula": "Ni2Al3", "space_group": "P-3m1", "share_of_atoms": 0.357, "formation_energy_eV_per_atom": -0.64, "structure_is_from": "the Materials Project"}, {"formula": "Fe2Al", "space_group": "P-3m1", "share_of_atoms": 0.043, "formation_energy_eV_per_atom": -0.227, "structure_is_from": "Alexandria"}], "energy_above_that_mixture_meV_per_atom": 77}, "structure": {"cell": {"a": 5.767, "c": 5.691}, "sites": [["Fe", "4c", 0, 0.5, 0], ["Ni", "2a", 0, 0, 0], ["Al", "8f", 0.25, 0.25, 0.25]], "relaxed_in": "r²SCAN", "before_relaxation": {"source": "a calculated one from the Alexandria database", "space_group": "I4/mmm", "cell": {"a": 5.72, "c": 5.677}, "sites": [["Fe", "4c", 0, 0.5, 0], ["Ni", "2a", 0, 0, 0], ["Al", "8f", 0.25, 0.25, 0.25]]}}, "notes_on_the_results": {"notes": ["It has no gap, as the valence and conduction bands overlap, by at least 0.36 eV."]}, "run_times": {"relaxation_and_ground_state": ["The learned potential PET-OMat, first guess at the structure, which DFT may not use (7 atoms): 7 s on 4 vCPUs (Intel Xeon).", "r²SCAN single point, 15 runs: from 6 s (7 atoms, 5×5×5 k-mesh, spin-polarised) to 24 s (14 atoms, 256 k-points, spin-polarised, light settings) on 4 vCPUs, summing to 3.5 min.", "r²SCAN single point, 9 runs (spin-polarised): from 8 s to 32 s (both of those: 14 atoms, 256 k-points, light settings) on 16 vCPUs, summing to 2.2 min.", "r²SCAN relaxation, 4 runs (spin-polarised): from 9 s (7 atoms, 8×8×8 k-mesh, 6 steps) to 26 s (14 atoms, 240 k-points, 6 steps) on 16 vCPUs, summing to 62 s.", "r²SCAN single point with band energies, 5 runs (7 atoms, 864 k-points, spin-polarised): from 11 s (bands at 575 k-points) to 24 s (bands at 376 k-points) on 16 vCPUs, summing to 79 s.", "Together these used 87 vCPU-minutes."]}}